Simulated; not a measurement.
{"formula": "NdB3O6", "space_group": "C2/c", "property": "point defect", "of": {"defect": "Pr on Nd's site"}, "method": {"name": "r²SCAN supercell at one k-point, searched from several starting structures in PBEsol, corrected for its size, and set against HSE06's band edges, with the 4f electrons of Pr held in the core, as many as Pr³⁺ has", "program": "VASP 6.6.1, with our DFT code for the band edges and the permittivity, and pydefect 0.10.1 for the correction", "known_error": "This sort of defect wasn't checked systematically, but donors' levels deeper than 0.1 eV were 0.4 eV from measured ones on average, and anion vacancies' 0.6 eV; any level at which the 4f shell of Pr gains or loses an electron is missing, and so is any charge that needs one; formation energies were 0.5 eV off for Schottky and Frenkel pairs, nearly all in halides, and a like calculation of neutral oxygen vacancies was 0.8 eV off."}, "notes": ["Charges from +2 to −4 were calculated, in a supercell of 80 atoms whose images lie 9.8 Å apart. There, at one mean-value k-point, away from Γ, VASP relaxed 25 defect structures with PBEsol, and then, with r²SCAN, the best at each charge that the defect held. A relaxation stops, often at its first step in the second functional, once it is predicted to gain under 4 meV more in the first or 8 meV in the second, and that gain is counted. One that runs out of steps may have up to 50 meV left. The size correction (after Kumagai and Oba) uses a static permittivity of 7.7 to 8.6 by axis.", "An electron that might trap itself beside it wasn't sought. Only the nearest neighbours are listed, so longer bonds may be left out.", "The remaining notes are on the crystal's structure and ground state.", "A real form can lie above another if it is made at high pressure or temperature. DFT can also misrank two forms, as r²SCAN puts rutile above anatase, and hcp Co above bcc.", "Nd is calculated as trivalent, with its 4f electrons held in the core, so their moment and levels are left out. Its PAW file is pslibrary's, regenerated with an added f projector that was set by agreement with VASP.", "The gap in r²SCAN is usually too narrow, but the 4f levels that are left out, above all Pr's and Tb's, can really lie inside a wide gap, and make the real one narrower still."], "caution": "Some of these results are doubtful; see the notes after them.", "structure": {"cell": {"a": 9.8, "b": 8.102, "c": 6.37, "beta": 126.56}, "sites": [["Nd", "4e", 0, 0.1984, 0.25], ["B", "4e", 0, 0.7791, 0.25], ["B", "8f", 0.2254, 0.433, 0.0839], ["O", "8f", 0.1022, 0.3123, 0.9926], ["O", "8f", 0.1056, 0.1118, 0.712], ["O", "8f", 0.2006, 0.4121, 0.5009]], "relaxed_in": "r²SCAN", "starting_structure": "a measured one from the Crystallography Open Database"}, "values": {"stable_charges": null, "transition_levels": null, "formation_energy_with_fermi_level_at_valence_band_top_eV": null, "formation_energy_with_fermi_level_in_mid_gap_eV": null}, "ground_state": {"method": "r²SCAN", "program": "our DFT code", "energy_above_hull_meV_per_atom": 11, "magnetic_order_without_4f_moments": "none"}, "notes_on_the_results": {"notes": ["The band edges are HSE06's, by our DFT code, 7.4 eV apart. Aligned by the mean electrostatic potential, HSE06's valence-band top lies 0.86 eV below r²SCAN's, and its conduction-band bottom 0.28 eV above r²SCAN's, whose gap is 6.24 eV with the supercell's settings. The 4f electrons of Nd are held in the core, so any band edge, level or trapping that they would bring is left out. Unless it is said below, a deep level stays put while those edges move, so its depth changes by that edge's shift.", "The defect's levels aren't settled, since at a charge of −4 the whole cell rearranged. Started from the same rearrangement, the perfect supercell gains nothing that matters in PBEsol, so the rearrangement is the defect's own, and reaches too far for this cell.", "The study goes on without counting those runs of the defect, so none of the numbers below is settled. As the Fermi level rises through the gap, the defect's charge goes from +1 to 0, then −2, then −4. (+1/0) lies 0.63 eV above the valence-band top and 6.75 eV below the conduction-band bottom: its hole traps itself on a single O (one with 1 B, 1 Nd and 1 Pr neighbours). That comes from the closed shell's own orbital, counted from the band edge, which avoids the self-interaction that spreads such a carrier. This level moves with that edge, so HSE06's shift is no part of its depth. This study doesn't try the perfect crystal, which may trap a hole as deeply by itself. (0/−2) lies 5.77 eV above the valence-band top and 1.62 eV below the conduction-band bottom. It takes more than one electron at once (negative U), and there the charge −1 lies 0.78 eV higher. (−2/−4) lies 6.50 eV above the valence-band top and 0.88 eV below the conduction-band bottom. It takes more than one electron at once (negative U), and there the charge −3 lies 0.34 eV higher.", "At a charge of 0, it has 10 O at 2.39 to 2.77 Å, where Nd had 10 O at 2.38 to 2.78 Å. At a charge of −2, it has 9 O at 2.38 to 2.77 Å, where Nd had 10 O at 2.38 to 2.78 Å (of which 1 O is now 2.99 Å away), and 2 B atoms have moved 0.7 Å off their sites. At a charge of −4, it has 9 O at 2.31 to 2.75 Å, where Nd had 10 O at 2.38 to 2.78 Å (of which 1 O is now 3.04 Å away), and 4 B atoms have moved 0.7 to 0.8 Å off their sites. At a charge of +1 the defect has the trapped hole. 71% of its orbital is on one O, with 17% in all on two more O nearby. The first O's bond to B, of 1.33 Å, lengthens by 0.03 Å, its bond to Pr, of 2.39 Å, lengthens by 0.11 Å, and its bond to Nd, of 2.52 Å, lengthens by 0.39 Å. The O moves 0.29 Å relative to those neighbours.", "Formation energy, not settled: 0.00 eV with the Fermi level in mid-gap (−0.63 eV at the valence-band top and −5.00 eV at the conduction-band bottom), under the conditions of growth that favour the defect most, with chemical potentials, counted from the elements at 0 K, of −8.36 eV for Pr and −8.42 eV for Nd, in equilibrium with solid Nd₂B₄O₉ (structure by analogy) and solid PrB₅O₉ (structure by analogy). Where the energy is below zero, the defect would form until it had moved the Fermi level. The competing phases have Pr only as trivalent, so a real phase with another valence could raise the defect's least cost.", "At a charge of −4 the defect can capture a hole from the valence-band top, which frees 6.15 eV. Its luminescence isn't settled, since its levels aren't, so these numbers are only for information. The atoms then move, by 19.8 amu^½ Å in mass-weighted distance, and give 2.32 eV to phonons, so the emission peaks at 3.83 eV. Of that relaxation, 0.71 eV is the correction for the cell's size, mostly for the ions' polarisation beyond it. The motion and its forces are only those within the cell. By the forces that set off that motion, the phonons' mean energy is 69 meV, and so the Huang–Rhys factor is 34. That makes the band 0.94 eV wide at half its height in the cold, and 1.01 eV at 300 K. The two states' parabolas cross 1.6 eV up, which is the classical barrier to capture without light. Any error in HSE06's gap passes into these energies. This capture is at the level (−3/−4), 6.15 eV above the valence-band top and 1.23 eV below the conduction-band bottom. That isn't among the levels above, since the state at a charge of −3 misses being stable by 0.34 eV where it comes nearest. In that state, with one unpaired electron and 66% of the atoms' spin on two B and one O, it has 9 O at 2.39 to 2.77 Å, where Nd had 10 O at 2.38 to 2.78 Å (of which 1 O is now 3.12 Å away), and 2 B atoms have moved 0.7 Å off their sites.", "At a charge of −4 at least one starting structure didn't settle, or rearranged the whole cell, and is left out. The 4f electrons of Pr are held in the core, so any band edge, level or trapping that they would bring is left out.", "These further numbers aren't settled. Another state at a charge of −4 isn't counted, since the whole cell rearranged. If it is counted, then by r²SCAN's own states, at +2, 0, −1, −2, −3 and −4, without the trapped one, (−2/−4) lies 1.45 eV below the conduction-band bottom.", "The remaining notes are on the crystal's structure and ground state.", "The crystal lies 11 meV per atom above another structure of this formula, one from the Materials Project in space group Pnma."]}, "run_times": {"this_property": ["Our DFT code, r²SCAN single point (20 atoms, 48 k-points): 6 s on 4 vCPUs (AMD EPYC).", "Our DFT code, HSE06 single point with band energies (20 atoms, 3×3×3 k-mesh, bands at 5 k-points): 58 s on 16 vCPUs (AMD EPYC).", "Our DFT code, r²SCAN single point with band energies (20 atoms, 100 k-points, bands at 4 k-points): 16 s on 4 vCPUs (AMD EPYC).", "Our DFT code, r²SCAN DFPT Γ-point phonons, permittivity and Born charges with their ground state (20 atoms, 48 k-points): 4.6 min on 16 vCPUs (AMD EPYC).", "pydefect, finite-size charge corrections, 37 runs: 2 to 5 s each on 4 vCPUs, summing to 1.7 min.", "Its runs, timed or not, include those on the perfect crystal, and any on an element, but not those behind its hull of competing phases."]}}